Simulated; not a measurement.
{"formula": "InAl4Sb5", "space_group": "Imm2", "property": "Seebeck coefficient against doping and temperature", "of": {"carriers": "electrons"}, "method": {"name": "Boltzmann equation at a constant relaxation time, on r²SCAN's bands with spin–orbit coupling and without rVV10", "program": "The DFT code and BoltzTraP2 26.3.1", "known_error": "In our only tests with gaps over 1 eV in r²SCAN, on three oxides and TiCoSb, whose gaps reach 2.2 eV, it fell short of all 14 measured coefficients, typically by a third. Our checks add no k-points between the lines that a note describes, so a value can occasionally be off by several times what they show, above all where many bands cross near an edge, as in a supercell."}, "notes": ["Each mass is that of one parabolic band with as many electrons and the same conductivity or Seebeck coefficient.", "The values without an axis are for grains of all orientations side by side.", "While one sign of carrier conducts, the coefficient depends on how the relaxation time changes with energy, and not on its length. The second set of values has scattering in proportion to the density of states, which in doped crystals missed measurements by more, nearly always falling short, and sometimes had the wrong sign.", "Doping only moves the Fermi level in the static crystal's bands, which is crude at 10²¹ per cm³. Phonon drag and polarons are left out, and whether the crystal can be so doped or so heated isn't calculated.", "The remaining notes are on the crystal's structure and ground state.", "The gap in r²SCAN+rVV10 is typically 20 to 30% too narrow, by our tests.", "With spin–orbit coupling a gap in r²SCAN+rVV10 is usually too narrow, so it needn't be nearer the real one than the gap without."], "structure": {"cell": {"a": 4.401, "b": 22.021, "c": 6.23}, "sites": [["In", "2a", 0, 0, 0], ["Al", "4d", 0, 0.2021, 0.0005], ["Al", "4d", 0, 0.3975, 0.9989], ["Sb", "2b", 0, 0.5, 0.2244], ["Sb", "4d", 0, 0.1053, 0.2564], ["Sb", "4d", 0, 0.3, 0.2548]], "relaxed_in": "r²SCAN+rVV10", "starting_structure": "a calculated one, made by putting other elements into a structure from the Materials Project or the Crystallography Open Database and relaxing it with the learned potential PET-OMat"}, "values": {"net_doping_per_cm3": [1e+18, 1e+19, 1e+20, 1e+21], "seebeck_coefficient_microvolt_per_K": {"300 K": [-498, -309, -158, -54], "600 K": [-634, -437, -250, -98], "900 K": [-692, -500, -306, -132]}, "seebeck_coefficient_with_scattering_by_density_of_states_microvolt_per_K": {"300 K": [-378, -193, -75, -30], "600 K": [-520, -325, -157, -59], "900 K": [-586, -405, -220, -84]}, "seebeck_coefficient_by_axis_microvolt_per_K": {"a": {"300 K": [-508, -318, -161, -57], "600 K": [-640, -443, -255, -104], "900 K": [-697, -506, -312, -139]}, "b": {"300 K": [-513, -322, -159, -51], "600 K": [-635, -438, -249, -95], "900 K": [-691, -497, -303, -129]}, "c": {"300 K": [-478, -291, -153, -52], "600 K": [-626, -430, -247, -95], "900 K": [-687, -494, -301, -127]}}, "conductivity_over_relaxation_time_1e18_per_ohm_m_s": {"300 K": [0.082, 0.82, 7.9, 71], "600 K": [0.077, 0.77, 7.6, 69], "900 K": [0.073, 0.73, 7.2, 66]}, "conductivity_over_relaxation_time_by_axis_1e18_per_ohm_m_s": {"a": {"300 K": [0.082, 0.83, 8.4, 79], "600 K": [0.082, 0.82, 8.2, 78], "900 K": [0.08, 0.8, 7.9, 76]}, "b": {"300 K": [0.068, 0.69, 7.2, 63], "600 K": [0.068, 0.68, 6.8, 60], "900 K": [0.064, 0.64, 6.3, 57]}, "c": {"300 K": [0.096, 0.93, 8.2, 73], "600 K": [0.081, 0.81, 7.8, 70], "900 K": [0.075, 0.74, 7.3, 66]}}, "undoped_seebeck_coefficient_microvolt_per_K": {"600 K": -139, "900 K": -136}, "undoped_seebeck_coefficient_with_scattering_by_density_of_states_microvolt_per_K": {"600 K": 467, "900 K": 320}, "undoped_seebeck_coefficient_by_axis_microvolt_per_K": {"a": {"600 K": 68, "900 K": -24}, "b": {"600 K": -384, "900 K": -276}, "c": {"600 K": -225, "900 K": -172}}, "undoped_conductivity_over_relaxation_time_1e18_per_ohm_m_s": {"600 K": 8.9e-05, "900 K": 0.0079}, "undoped_conductivity_over_relaxation_time_by_axis_1e18_per_ohm_m_s": {"a": {"600 K": 0.00011, "900 K": 0.01}, "b": {"600 K": 6.6e-05, "900 K": 0.0061}, "c": {"600 K": 8.8e-05, "900 K": 0.0078}}, "undoped_carriers_of_each_sign_per_cm3": {"600 K": 620000000000000.0, "900 K": 6e+16}, "fermi_level_above_the_conduction_band_bottom_eV": {"300 K": [-0.07, 0.0, 0.08, 0.25], "600 K": [-0.22, -0.09, 0.04, 0.24], "900 K": [-0.39, -0.21, -0.03, 0.22]}, "conductivity_mass_in_electron_masses": {"300 K": [0.34, 0.35, 0.35, 0.39], "600 K": [0.36, 0.37, 0.37, 0.41], "900 K": [0.39, 0.39, 0.39, 0.43]}, "seebeck_mass_in_electron_masses": {"300 K": [1.0, 1.1, 1.4, 1.8], "600 K": [1.5, 1.5, 1.6, 1.8], "900 K": [1.6, 1.6, 1.6, 1.7]}, "highest_power_factor_over_relaxation_time_1e10_W_per_m_K2_s": {"300 K": 24, "600 K": 71, "900 K": 120}, "doping_at_that_power_factor_per_cm3": {"300 K": 4e+20, "600 K": 6e+20, "900 K": 8e+20}, "seebeck_coefficient_at_that_power_factor_microvolt_per_K": {"300 K": -90, "600 K": -127, "900 K": -148}, "with_a_coefficient_of_at_least_100_microvolt_per_K": {"highest_power_factor_over_relaxation_time_1e10_W_per_m_K2_s": {"300 K": 24}, "doping_at_that_power_factor_per_cm3": {"300 K": 3e+20}, "seebeck_coefficient_at_that_power_factor_microvolt_per_K": {"300 K": -101}}, "gap_of_these_bands_eV": 1.15}, "ground_state": {"method": "r²SCAN+rVV10", "program": "dft", "energy_above_hull_meV_per_atom": 3, "magnetic_order": "none"}, "notes_on_the_results": {"notes": ["The bands have a gap of 1.15 eV, against a gap of 1.32 eV without spin–orbit coupling.", "Within 0.3 eV of their bottom, the conduction bands have minima at a point near k = (0.42, 0.01, 0) (2 valleys), at a point near k = (0, 1, 0.14) (2 valleys, 0.04 eV higher), at the zone-boundary point k = (0.5, 0, 0.5) (2 valleys, 0.08 eV higher), at the zone-boundary point k = (0, 0.5, 0.5) (one valley, 0.09 eV higher) and further off at other points. Here k is in the reciprocal axes of the conventional cell. Valleys with a barrier of under 15 meV between them count as one. Where two bands cross, the interpolation can make the crossing look like a valley.", "The sums count the calculated bands' states within 1.2 eV of the band edges, with BoltzTraP2's limit on the Fermi function's argument (fd._FD_XMAX) set to 60. For the second set, our script finds the mean squared velocity at each energy in bins of 0.005 meV, on up to eight randomly shifted k-meshes.", "BoltzTraP2 interpolated the bands from 1,521 k-points that symmetry leaves distinct, and misses further points near the edges by about 1 meV. The crystal's lattice planes lie up to 11.0 Å apart, so each k-point near a band edge was put on a line of 16 across the zone, at right angles to those planes. As a check, the sums were repeated with lines of half as many, and with a Fourier series that is smoother from one line to the next, each time with other random shifts. That changes the given tables of Seebeck coefficients and conductivities by 2% or less, with a coefficient's size taken as at least 86 μV/K and at most 500.", "At 900 K and light doping, the undoped crystal's own electrons and holes shrink the second set's values. Those values then hang on the gap.", "The undoped values hang on the gap, and the coefficient above all on the assumption that electrons and holes have the same relaxation time. At 600 and 900 K the two sets disagree even in its sign, so the bands alone don't settle it. At 600 and 900 K they hold only for a perfect crystal, since a real one's defects can outnumber so few carriers. At 300 K so few carriers cross the gap that they aren't given.", "The highest power factor is sought among the dopings of 10¹⁷ to 10²¹ per cm³ that give the coefficient the carriers' own sign, and leave the Fermi level within 0.5 eV of the gap. At 300 K its coefficient is under 100 μV/K in size, so the carriers' own conduction of heat would leave a poor thermoelectric."]}, "run_times": {"this_property": ["r²SCAN single point, 2 runs (10 atoms): 10 s (25 k-points) and 25 s (120 k-points) on 4 vCPUs (Intel Xeon).", "r²SCAN single point with band energies, 4 runs (10 atoms, 25 k-points): from 6 s (bands at 7 k-points) to 62 s (bands at 63 k-points) on 4 vCPUs, summing to 1.7 min.", "r²SCAN+SOC single point with band energies (10 atoms, 25 k-points, bands at 32 k-points): 72 s on 4 vCPUs (Intel Xeon 6975P-C).", "r²SCAN+SOC single point with band energies, 7 runs (10 atoms, 25 k-points): from 49 s (bands at 133 k-points) to 4.5 min (bands at 215 k-points) on 16 vCPUs (Intel Xeon), summing to 20 min.", "r²SCAN+SOC single point with band energies (10 atoms, 25 k-points, bands at 74 k-points): 4 s on one H100 GPU.", "BoltzTraP2, band interpolation and Boltzmann transport, 3 runs (10 atoms, 22 bands): from 33 s (907 irreducible k-points) to 56 s (1,521 irreducible k-points) on 4 vCPUs (Intel Xeon), summing to 2.2 min.", "BoltzTraP2, band interpolation and search for valleys (10 atoms, 22 bands, 453 irreducible k-points): 10 s on 4 vCPUs (AMD EPYC).", "Together these used 5.6 vCPU-hours and 4 s of an H100."]}}